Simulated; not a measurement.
{"series": "Crystals of M(C9H5F3N3)2(CO)2 (C9H5F3N3 is FC(F)(F)c1cc(-c2ccccn2)[n-]n1)", "what_changes": "the metal M, or the crystal's form", "about": "These values are gathered from the members' own records, and the series may have further members that aren't given here. A pair of members is compared in the methods that have both. The methods disagree on it if two put it in opposite orders, each by more than any stated margin, and it's otherwise too close to tell if one is within that margin. Signs are counted likewise. A percentage is null where the mean size is within the margin. Agreement between methods doesn't show that they're right.", "quantities": [{"quantity": "the static energy of sublimation, in kJ/mol", "methods_and_checks": ["Plane-wave PAW DFT in VASP 6.6.1, at 520 eV, without spin–orbit coupling. rev-vdW-DF2 relaxed the crystal, with its cell and in its starting symmetry unless a mode at Γ proved clearly unstable, and the free molecule. r²SCAN-D4, r²SCAN+rVV10 and, in all but the dearest crystals, PBE0-D4 are single points on those structures. The compound is taken to stay this crystal and to evaporate whole: melting, other crystal forms, the loss of a ligand and decomposition weren't calculated, so a value doesn't show that it can be sublimed. In a check against measurements, rev-vdW-DF2 met our marks for enthalpies and temperatures, but missed our mark for changes between like compounds. They're mostly halides, carbonyls, cyclopentadienyls and β-diketonates, with no amide or alkoxide. Some vibrations, single points and gases' shapes were redone after its first scores. On 69 measured crystals the enthalpy's mean error was 13% in rev-vdW-DF2, 13% in r²SCAN-D4, 19% in r²SCAN+rVV10 and 11% in PBE0-D4, with biases of +8%, +3%, +17% and +3%. Part of that is the measurements', as two of one compound differ by 13% on average, in the 39 that have several. In rev-vdW-DF2 the change between 92 like pairs was off by 14 kJ/mol (81% of its mean size), with the right sign in 40 of the 53 changes of 10 kJ/mol or more. On 29, the kelvins at which a measured pressure is reached were off by 8%, 12%, 8% and 12%, in that order of methods, and the pressures by a mean 1.0, 1.6, 1.0 and 1.7 powers of ten. For the 16 metal-organics, hypothetical packings included, log10 of the calculated pressure over the measured one averaged +1.2, +1.9, +0.1 and +2.4, and 9 M(acac)3's entropies of sublimation were 12 to 20% too high, which r²SCAN+rVV10's high enthalpies offset. Hypothetical packings were off by 24% in 25 enthalpies and 15% in 6 temperatures, in rev-vdW-DF2. The worst temperature, ZrBr4's, was off by -44%."], "members": [{"member": "Ru(C9H5F3N3)2(CO)2 in Pbca, COD 4062380", "rev-vdW-DF2": 170.4, "r²SCAN-D4": 167.2, "r²SCAN+rVV10": 188.3, "PBE0-D4": 162.2}, {"member": "Os(C9H5F3N3)2(CO)2 in P2/c, COD 4062381", "note": "Free Os(C9H5F3N3)2(CO)2 has 2 modes under 15 cm⁻¹ in size. Unless it's only a group's turning, such a mode swings too far in the harmonic model, and each may overstate the pressure two to four times.", "rev-vdW-DF2": 157.7, "r²SCAN-D4": 155.6, "r²SCAN+rVV10": 173.2, "PBE0-D4": 157.9}], "agreement": {"margin": 2.0, "all methods": {"on_each_member's_sign": {"agree": 2, "disagree": 0}, "on_each_pair's_order": {"agree": 1, "disagree": 0}}, "r²SCAN-D4 against rev-vdW-DF2": {"on_each_member's_sign": {"agree": 2, "disagree": 0}, "on_each_pair's_order": {"agree": 1, "disagree": 0}, "mean_difference": -2.65, "mean_absolute_difference_as_percent_of_the_mean_size": 1.6, "mean_absolute_difference_in_changes_between_members_as_percent_of_their_mean_size": 8.7}, "r²SCAN+rVV10 against rev-vdW-DF2": {"on_each_member's_sign": {"agree": 2, "disagree": 0}, "on_each_pair's_order": {"agree": 1, "disagree": 0}, "mean_difference": 16.7, "mean_absolute_difference_as_percent_of_the_mean_size": 10.2, "mean_absolute_difference_in_changes_between_members_as_percent_of_their_mean_size": 18.9}, "PBE0-D4 against rev-vdW-DF2": {"on_each_member's_sign": {"agree": 2, "disagree": 0}, "on_each_pair's_order": {"agree": 1, "disagree": 0}, "mean_difference": -4.0, "mean_absolute_difference_as_percent_of_the_mean_size": 2.6, "mean_absolute_difference_in_changes_between_members_as_percent_of_their_mean_size": 66.1}}}]}